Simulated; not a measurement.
{"formula": "Ba3In2O6", "space_group": "I4/mmm", "property": "Seebeck coefficient against doping and temperature", "of": {"carriers": "electrons"}, "method": {"name": "Boltzmann equation at a constant relaxation time, on HSE06's bands with spin–orbit coupling, as our own script fitted them to its levels and r²SCAN's", "program": "The DFT code and BoltzTraP2 26.3.1", "known_error": "In our only tests with gaps over 1 eV in r²SCAN, on three oxides and TiCoSb, whose gaps reach 2.2 eV, it fell short of all 14 measured coefficients, typically by a third. Our checks add no k-points between the lines that a note describes, so a value can occasionally be off by several times what they show, above all where many bands cross near an edge, as in a supercell."}, "notes": ["Each mass is that of one parabolic band with as many electrons and the same conductivity or Seebeck coefficient.", "The values without an axis are for grains of all orientations side by side.", "While one sign of carrier conducts, the coefficient depends on how the relaxation time changes with energy, and not on its length. The second set of values has scattering in proportion to the density of states, which in doped crystals missed measurements by more, nearly always falling short, and sometimes had the wrong sign.", "The highest power factor is sought among the dopings of 10¹⁷ to 10²¹ per cm³ that give the coefficient the carriers' own sign, and leave the Fermi level within 0.5 eV of the gap.", "Doping only moves the Fermi level in the static crystal's bands, which is crude at 10²¹ per cm³. Phonon drag and polarons are left out, and whether the crystal can be so doped or so heated isn't calculated.", "The remaining notes are on the crystal's structure and ground state.", "The gap of an oxide of Zn, Cd, In or tetravalent Sn in r²SCAN is often half the real one."], "caution": "Some of these results are doubtful; see the notes after them.", "values": {"net_doping_per_cm3": [1e+18, 1e+19, 1e+20, 1e+21], "seebeck_coefficient_microvolt_per_K": {"300 K": [-382, -195, -67, null], "600 K": [-480, -286, -118, null], "900 K": [-534, -338, -155, null]}, "seebeck_coefficient_with_scattering_by_density_of_states_microvolt_per_K": {"300 K": [-329, -145, -35, null], "600 K": [-421, -228, -83, null], "900 K": [-481, -287, -122, null]}, "seebeck_coefficient_by_axis_microvolt_per_K": {"a": {"300 K": [-385, -198, -71, null], "600 K": [-485, -291, -123, null], "900 K": [-540, -344, -160, null]}, "c": {"300 K": [-364, -175, -18, null], "600 K": [-433, -236, -47, null], "900 K": [-467, -269, -72, null]}}, "conductivity_over_relaxation_time_1e18_per_ohm_m_s": {"300 K": [0.072, 0.71, 6.2, null], "600 K": [0.067, 0.66, 6.0, null], "900 K": [0.062, 0.62, 5.8, null]}, "conductivity_over_relaxation_time_by_axis_1e18_per_ohm_m_s": {"a": {"300 K": [0.093, 0.93, 8.6, null], "600 K": [0.089, 0.89, 8.4, null], "900 K": [0.086, 0.85, 8.2, null]}, "c": {"300 K": [0.031, 0.29, 1.5, null], "600 K": [0.022, 0.21, 1.2, null], "900 K": [0.016, 0.15, 0.97, null]}}, "fermi_level_above_the_conduction_band_bottom_eV": {"300 K": [-0.05, 0.02, 0.16, null], "600 K": [-0.16, -0.03, 0.15, null], "900 K": [-0.29, -0.1, 0.12, null]}, "conductivity_mass_in_electron_masses": {"300 K": [0.39, 0.4, 0.45, null], "600 K": [0.42, 0.43, 0.47, null], "900 K": [0.45, 0.46, 0.49, null]}, "seebeck_mass_in_electron_masses": {"300 K": [0.42, 0.43, 0.49, null], "600 K": [0.45, 0.45, 0.48, null], "900 K": [0.46, 0.46, 0.46, null]}, "highest_power_factor_over_relaxation_time_1e10_W_per_m_K2_s": {"300 K": 3.1, "600 K": 8.5, "900 K": 14}, "doping_at_that_power_factor_per_cm3": {"300 K": 3e+19, "600 K": 7e+19, "900 K": 1e+20}, "seebeck_coefficient_at_that_power_factor_microvolt_per_K": {"300 K": -119, "600 K": -137, "900 K": -152}, "gap_of_these_bands_eV": 2.1}, "structure": {"cell": {"a": 4.203, "c": 21.652}, "sites": [["Ba", "2a", 0, 0, 0], ["Ba", "4e", 0, 0, 0.1831], ["In", "4e", 0, 0, 0.3977], ["O", "4e", 0, 0, 0.3016], ["O", "8g", 0, 0.5, 0.084]], "relaxed_in": "r²SCAN", "starting_structure": "a measured one from the Crystallography Open Database"}, "ground_state": {"method": "r²SCAN", "program": "dft", "energy_above_hull_meV_per_atom": 0, "magnetic_order": "none"}, "notes_on_the_results": {"notes": ["The bands are r²SCAN's, corrected by a fit to HSE06's own levels at 40 k-points. Near the edges the fit misses a point that is left out of it by about 4 meV, on average.", "The bands have a gap of 2.10 eV, against a gap of 1.36 eV in r²SCAN with spin–orbit coupling.", "Within 0.3 eV of their bottom, the conduction bands have minima at Γ (one valley).", "The sums count the calculated bands' states within 1.2 eV of the band edges, with BoltzTraP2's limit on the Fermi function's argument (fd._FD_XMAX) set to 60. For the second set, our script finds the mean squared velocity at each energy in bins of 0.005 meV, on up to eight randomly shifted k-meshes.", "BoltzTraP2 interpolated the bands from 255 k-points that symmetry leaves distinct, and misses further points near the edges by about 2 meV. The crystal's lattice planes lie up to 10.8 Å apart, so each k-point near a band edge was put on a line of 12 across the zone, at right angles to those planes. As a check, the sums were repeated with lines of half as many, and with a Fourier series that is smoother from one line to the next, each time with other random shifts. That changes the given tables of Seebeck coefficients and conductivities by 1% or less, with a coefficient's size taken as at least 86 μV/K and at most 500.", "A null Seebeck coefficient at one doping is where the Fermi level would lie over 0.5 eV beyond the gap, which wasn't calculated."]}, "run_times": {"this_property": ["r²SCAN+SOC single point with band energies, 5 runs (11 atoms, 64 k-points): from 13 s (bands at 23 k-points) to 1.7 min (bands at 131 k-points) on 16 vCPUs, summing to 3.6 min.", "r²SCAN+SOC single point with band energies (11 atoms, 64 k-points, bands at 6 k-points): 32 s on 4 vCPUs (AMD EPYC).", "Gaussian-process model of a hybrid's correction to the bands, 3 runs: 1 to 2 s each on 4 vCPUs (Intel Xeon), summing to 4 s.", "HSE06+SOC single point with band energies, 2 runs (11 atoms, 25 k-points, light settings): 5.2 min (bands at 19 k-points) and 6.8 min (bands at 15 k-points) on 16 vCPUs (AMD EPYC).", "BoltzTraP2, band interpolation and Boltzmann transport, 3 runs (11 atoms, 9 bands): from 11 s to 19 s (both of those: 255 irreducible k-points) on 4 vCPUs (AMD EPYC), summing to 44 s.", "BoltzTraP2, band interpolation and search for valleys (11 atoms, 9 bands, 130 irreducible k-points): 3 s on 4 vCPUs (AMD EPYC).", "Together these used 4.3 vCPU-hours."]}}